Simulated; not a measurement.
{"formula": "NaTlF4", "space_group": "P3_121", "property": "electronic permittivity and Born charges", "method": {"name": "HSE06 perturbation theory, with the ions held, on the structure from r²SCAN", "program": "dft", "known_error": "In our tests of HSE06 on 19 crystals without moments, the electronic permittivity was typically 2% from the measured one, and at worst 35% too low."}, "notes": ["The indices and the reflectance, at normal incidence, hold well below the gap and above the vibrations, and the polarisability is by Clausius and Mossotti's relation. A single permittivity is a mean over directions, and the single index and the reflectance follow from the mean electronic permittivity. The principal indices are listed lowest first, and the birefringence is their spread.", "Tensors have x along a and y in the plane of a and b, and a Born tensor is that of the atom at its site's listed position, with a row for each direction of the field. An element's sites are numbered in the structure's order.", "The structure's stability wasn't tested in HSE06.", "The values leave out spin–orbit coupling.", "The remaining notes are on the crystal's structure and ground state.", "The gap of a halide in r²SCAN is typically 25 to 35% too narrow, by our tests."], "structure": {"cell": {"a": 7.622, "c": 9.476}, "sites": [["Na", "6c", 0.1703, 0.5023, 0.3227], ["Tl", "3a", 0.1733, 0, "1/3"], ["Tl", "3a", 0.66, 0, "1/3"], ["F", "6c", 0.0051, 0.155, 0.4148], ["F", "6c", 0.0208, 0.6902, 0.4207], ["F", "6c", 0.1466, 0.4822, 0.5732], ["F", "6c", 0.1845, 0.4881, 0.072]], "relaxed_in": "r²SCAN", "starting_structure": "a calculated one from the Materials Cloud three-dimensional crystals database, as copied in the data set Massive Atomic Diversity"}, "values": {"electronic_permittivity": 2.46, "refractive_index": 1.57, "principal_refractive_indices": [1.561, 1.572, 1.572], "birefringence": 0.011, "reflectance_below_the_gap": 0.049, "electronic_polarisability_Å3_per_formula_unit": 6.21, "electronic_permittivity_tensor": [[2.47, 0, 0], [0, 2.47, 0], [0, 0, 2.44]], "born_charges_e": [{"site": "Na", "mean": 1.14, "tensor": [[1.04, -0.01, -0.12], [0.06, 1.28, 0.1], [-0.1, 0.03, 1.1]]}, {"site": "Tl1", "mean": 3.55, "tensor": [[3.84, 0, 0], [0, 3.1, -0.19], [0, -0.41, 3.7]]}, {"site": "Tl2", "mean": 3.36, "tensor": [[3.83, 0, 0], [0, 2.88, 0.2], [0, 0.04, 3.37]]}, {"site": "F1", "mean": -1.23, "tensor": [[-1.44, 0.06, 0.11], [0.07, -0.84, -0.21], [0.11, -0.24, -1.4]]}, {"site": "F2", "mean": -1.17, "tensor": [[-0.77, 0.04, 0.06], [0.04, -1.31, 0.38], [-0.02, 0.38, -1.44]]}, {"site": "F3", "mean": -1.17, "tensor": [[-1.04, 0.34, 0.12], [0.35, -1.55, 0.09], [0.08, 0.09, -0.92]]}, {"site": "F4", "mean": -1.03, "tensor": [[-1.19, 0.2, 0.14], [0.19, -1.01, -0.05], [0.13, -0.1, -0.88]]}]}, "ground_state": {"method": "r²SCAN", "program": "dft", "energy_above_hull_meV_per_atom": 0, "magnetic_order": "none"}, "run_times": {"this_property": ["HSE06 single point (36 atoms, 9 k-points): 15 s on 16 vCPUs (AMD EPYC).", "HSE06 DFPT permittivity and Born charges with their ground state (36 atoms, 9 k-points, further k-points of its own for the field's response): 2.0 min on 32 vCPUs (Intel Xeon).", "Together these used 67 vCPU-minutes."]}}